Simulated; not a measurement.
{"series": "Pb through sheets with one metal vacancy", "what_changes": "the sheet", "about": "These values are gathered from the members' own records, and the series may have further members that aren't given here. A pair of members is compared in the methods that have both. The methods disagree on it if two put it in opposite orders, each by more than any stated margin, and it's otherwise too close to tell if one is within that margin. Signs are counted likewise. A percentage is null where the mean size is within the margin. Agreement between methods doesn't show that they're right.", "quantities": [{"quantity": "the barrier for one neutral atom to pass through, from where it lands on the upper face (0 where it falls into the opening; a low one can hide a deep trap, as it leaves out the energy to get away), in eV", "methods_and_checks": ["Plane-wave PAW DFT in our DFT code, on a neutral, free-standing sheet. r²SCAN+rVV10 (in TaS₂ and NbS₂, rev-vdW-DF2) relaxed the minima and paths, which the learned potential PET-MAD-S 1.6 proposed, and the other functionals are single points at its structures. The barriers are unchecked, as we found no measured one for a metal's passage through a known opening. Against related measurements, mostly on supported sheets or bulk crystals, r²SCAN+rVV10 missed two of our marks. Taking a top under the free atom's energy plus 0.3 eV as passable, it gave 4 of 5 reported outcomes (3 of them inferred with DFT's help), but not the only one that was blocked, Au at bilayer silica. For K on graphene it gave a binding 46% (0.46 eV) stronger, and a height just over 7% lower, than those on graphite, against marks of 25% and 7%. It met our marks on 6 bond lengths in graphene's holes (1.2% off on average; 4 are EXAFS fits of N-doped carbon powders) and on adatoms' sites and magnetism (5 of 6 right, but not Co's site). The search can miss a lower path or minimum. A second one, with other random starts and twice the effort, moved 5 of 58 random cases' barriers by over 0.1 eV: one down by 0.4 eV (53%), and four up by 8 to 14%. Another learned potential led DFT to a barrier over 0.1 eV lower in 2 of 27 (by 4 to 5%), and to such a deeper minimum in 1 of 28 (by 7% of its binding). Cells about twice as large moved 10 barriers by 0.05 eV on average (1.5% of their mean, but 45% of the smallest), and their binding energies by up to 7%, though the cases that depend most on the k-mesh weren't among them. In 4 cases VASP, on the same structures, differed by up to 0.02 eV in the barrier (at most 8%) and up to 0.13 eV in the binding energy (29% of that one)."], "members": [{"member": "monolayer 1H-MoSe₂", "note": "A trap lies on the path, out of which the atom has to climb about 1.5 eV in r²SCAN+rVV10, more than the barrier from above. In r²SCAN+rVV10 the opening holds the atom 2.8 eV more tightly than the perfect sheet does, so getting away costs more than passing.", "r²SCAN+rVV10": 0.99, "HSE06+rVV10": 0.75, "rev-vdW-DF2": 0.92, "RPBE": 1.13}, {"member": "monolayer 1H-MoS₂", "note": "In r²SCAN+rVV10 the cell's moment is 0 μB at the upper landing and 2 at the top, so the barrier assumes that the spin changes freely on the way. In r²SCAN+rVV10 the opening holds the atom 3.0 eV more tightly than the perfect sheet does, so getting away costs more than passing.", "r²SCAN+rVV10": 1.29, "HSE06+rVV10": 1.04, "rev-vdW-DF2": 1.23, "RPBE": 1.43}, {"member": "monolayer 1H-MoTe₂", "note": "A trap lies on the path, out of which the atom has to climb about 1.7 eV in r²SCAN+rVV10, more than the barrier from above. In r²SCAN+rVV10 the opening holds the atom 2.1 eV more tightly than the perfect sheet does, so getting away costs more than passing.", "r²SCAN+rVV10": 1.02, "HSE06+rVV10": 0.63, "rev-vdW-DF2": 1.1, "RPBE": 1.3}, {"member": "monolayer 1H-TaS₂", "rev-vdW-DF2": 0.9, "r²SCAN+rVV10": 0.95, "RPBE": 1.13}, {"member": "monolayer 1H-WSe₂", "note": "A trap lies on the path, out of which the atom has to climb about 1.6 eV in r²SCAN+rVV10, more than the barrier from above. On the way from below the atom meets a trap, out of which it has to climb about 1.6 eV in r²SCAN+rVV10, more than the barrier from that side. In r²SCAN+rVV10 the cell's moment is 0 μB at the upper landing and 2 at the top, so the barrier assumes that the spin changes freely on the way. In r²SCAN+rVV10 the opening holds the atom 2.5 eV more tightly than the perfect sheet does, so getting away costs more than passing.", "r²SCAN+rVV10": 1.31, "HSE06+rVV10": 1.09, "rev-vdW-DF2": 1.25, "RPBE": 1.47}, {"member": "monolayer 1H-WS₂", "note": "In r²SCAN+rVV10 the opening holds the atom 2.7 eV more tightly than the perfect sheet does, so getting away costs more than passing.", "r²SCAN+rVV10": 1.69, "HSE06+rVV10": 1.43, "rev-vdW-DF2": 1.57, "RPBE": 1.83}, {"member": "monolayer 1T-PtSe₂", "note": "In r²SCAN+rVV10 the opening holds the atom 4.3 eV more tightly than the perfect sheet does, so getting away costs more than passing. At the landing from above the guest has pulled one of the sheet's atoms from its place, so the opening has changed.", "r²SCAN+rVV10": 1.09, "HSE06+rVV10": 1.27, "rev-vdW-DF2": 0.99, "RPBE": 1.1}], "agreement": {"margin": 0.1, "all methods": {"on_each_member's_sign": {"agree": 7, "disagree": 0}, "on_each_pair's_order": {"agree": 12, "disagree": 4, "too_close_to_tell": 5}}, "rev-vdW-DF2 against r²SCAN+rVV10": {"on_each_member's_sign": {"agree": 7, "disagree": 0}, "on_each_pair's_order": {"agree": 14, "disagree": 0, "too_close_to_tell": 7}, "mean_difference": -0.0543, "mean_absolute_difference_as_percent_of_the_mean_size": 6.5, "mean_absolute_difference_in_changes_between_members_as_percent_of_their_mean_size": 22.7}, "RPBE against r²SCAN+rVV10": {"on_each_member's_sign": {"agree": 7, "disagree": 0}, "on_each_pair's_order": {"agree": 14, "disagree": 0, "too_close_to_tell": 7}, "mean_difference": 0.15, "mean_absolute_difference_as_percent_of_the_mean_size": 12.6, "mean_absolute_difference_in_changes_between_members_as_percent_of_their_mean_size": 29.1}, "HSE06+rVV10 against r²SCAN+rVV10": {"on_each_member's_sign": {"agree": 6, "disagree": 0}, "on_each_pair's_order": {"agree": 9, "disagree": 2, "too_close_to_tell": 4}, "mean_difference": -0.197, "mean_absolute_difference_as_percent_of_the_mean_size": 20.8, "mean_absolute_difference_in_changes_between_members_as_percent_of_their_mean_size": 65.2}}}, {"quantity": "the atom's binding energy in the deepest minimum that was found at the opening with the sheet's atoms in their places, from the free atom (positive where it binds), in eV", "methods_and_checks": ["Plane-wave PAW DFT in our DFT code, on a neutral, free-standing sheet. r²SCAN+rVV10 (in TaS₂ and NbS₂, rev-vdW-DF2) relaxed the minima and paths, which the learned potential PET-MAD-S 1.6 proposed, and the other functionals are single points at its structures. The barriers are unchecked, as we found no measured one for a metal's passage through a known opening. Against related measurements, mostly on supported sheets or bulk crystals, r²SCAN+rVV10 missed two of our marks. Taking a top under the free atom's energy plus 0.3 eV as passable, it gave 4 of 5 reported outcomes (3 of them inferred with DFT's help), but not the only one that was blocked, Au at bilayer silica. For K on graphene it gave a binding 46% (0.46 eV) stronger, and a height just over 7% lower, than those on graphite, against marks of 25% and 7%. It met our marks on 6 bond lengths in graphene's holes (1.2% off on average; 4 are EXAFS fits of N-doped carbon powders) and on adatoms' sites and magnetism (5 of 6 right, but not Co's site). The search can miss a lower path or minimum. A second one, with other random starts and twice the effort, moved 5 of 58 random cases' barriers by over 0.1 eV: one down by 0.4 eV (53%), and four up by 8 to 14%. Another learned potential led DFT to a barrier over 0.1 eV lower in 2 of 27 (by 4 to 5%), and to such a deeper minimum in 1 of 28 (by 7% of its binding). Cells about twice as large moved 10 barriers by 0.05 eV on average (1.5% of their mean, but 45% of the smallest), and their binding energies by up to 7%, though the cases that depend most on the k-mesh weren't among them. In 4 cases VASP, on the same structures, differed by up to 0.02 eV in the barrier (at most 8%) and up to 0.13 eV in the binding energy (29% of that one)."], "members": [{"member": "monolayer 1H-MoSe₂", "r²SCAN+rVV10": 3.87, "HSE06+rVV10": 4.58, "rev-vdW-DF2": 3.65, "RPBE": 2.6}, {"member": "monolayer 1H-MoS₂", "r²SCAN+rVV10": 4.07, "HSE06+rVV10": 4.56, "rev-vdW-DF2": 3.86, "RPBE": 3.1}, {"member": "monolayer 1H-MoTe₂", "r²SCAN+rVV10": 3.27, "HSE06+rVV10": 3.84, "rev-vdW-DF2": 3.23, "RPBE": 2.3}, {"member": "monolayer 1H-TaS₂", "rev-vdW-DF2": 4.6, "r²SCAN+rVV10": 4.68, "RPBE": 4.03}, {"member": "monolayer 1H-WSe₂", "r²SCAN+rVV10": 3.39, "HSE06+rVV10": 4.14, "rev-vdW-DF2": 3.11, "RPBE": 2.03}, {"member": "monolayer 1H-WS₂", "r²SCAN+rVV10": 3.63, "HSE06+rVV10": 4.02, "rev-vdW-DF2": 3.43, "RPBE": 2.67}, {"member": "monolayer 1T-PtSe₂", "note": "At the landing from above the guest has pulled one of the sheet's atoms from its place, so the opening has changed.", "r²SCAN+rVV10": 5.87, "HSE06+rVV10": 6.19, "rev-vdW-DF2": 5.2, "RPBE": 4.28}], "agreement": {"margin": 0.1, "all methods": {"on_each_member's_sign": {"agree": 7, "disagree": 0}, "on_each_pair's_order": {"agree": 17, "disagree": 2, "too_close_to_tell": 2}}, "rev-vdW-DF2 against r²SCAN+rVV10": {"on_each_member's_sign": {"agree": 7, "disagree": 0}, "on_each_pair's_order": {"agree": 20, "disagree": 1}, "mean_difference": -0.243, "mean_absolute_difference_as_percent_of_the_mean_size": 5.9, "mean_absolute_difference_in_changes_between_members_as_percent_of_their_mean_size": 21.3}, "RPBE against r²SCAN+rVV10": {"on_each_member's_sign": {"agree": 7, "disagree": 0}, "on_each_pair's_order": {"agree": 19, "disagree": 1, "too_close_to_tell": 1}, "mean_difference": -1.11, "mean_absolute_difference_as_percent_of_the_mean_size": 27.0, "mean_absolute_difference_in_changes_between_members_as_percent_of_their_mean_size": 36.2}, "HSE06+rVV10 against r²SCAN+rVV10": {"on_each_member's_sign": {"agree": 6, "disagree": 0}, "on_each_pair's_order": {"agree": 13, "disagree": 1, "too_close_to_tell": 1}, "mean_difference": 0.538, "mean_absolute_difference_as_percent_of_the_mean_size": 13.4, "mean_absolute_difference_in_changes_between_members_as_percent_of_their_mean_size": 20.9}}}]}